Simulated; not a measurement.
{"formula": "Ca5P8", "space_group": "C2/m", "property": "point defect", "of": {"defect": "Si on P's site", "site": ["P", "4i", 0.4475, 0, 0.3366]}, "method": {"name": "HSE06 supercell at one k-point, with the atoms held where r²SCAN left them after a search in PBEsol, and corrected for its size", "program": "VASP 6.6.1, with our DFT code for the band gap and the permittivities, and pydefect 0.10.1 for the correction", "known_error": "Only two deep acceptors' levels were checked, which were 0.06 and 0.13 eV deeper than measured."}, "notes": ["Charges from +1 to −1 were calculated, in a supercell of 52 atoms whose images lie 10.9 Å apart. There, at one mean-value k-point, away from Γ, VASP relaxed nine defect structures with PBEsol, and then, with r²SCAN, the best at each charge that the defect held. A relaxation stops, often at its first step in the second functional, once it is predicted to gain under 4 meV more in the first or 8 meV in the second, and that gain is counted. One that runs out of steps may have up to 50 meV left. The size correction (after Kumagai and Oba) uses a static permittivity of 13.9 to 18.7 by axis. Of three sites it is on the one that is lowest at a charge of −1, by 2.49 and 2.51 eV in PBEsol. Its other charges were started only there, and on another site its levels may differ.", "Only the nearest neighbours are listed, so longer bonds may be left out.", "The remaining notes are on the crystal's structure and ground state.", "The gap in r²SCAN is typically 20 to 30% too narrow, by our tests."], "caution": "Some of these results are doubtful; see the notes after them.", "values": {"host_band_gap_eV": 1.88, "stable_charges": [1, -1], "further_charges_may_be_stable": true, "transition_levels": [{"charges": "+1/-1", "above_valence_band_eV": 0.11, "below_conduction_band_eV": 1.78}]}, "structure": {"cell": {"a": 6.911, "b": 11.901, "c": 7.487, "beta": 108.2}, "sites": [["Ca", "2a", 0, 0, 0], ["Ca", "4g", 0, 0.325, 0], ["Ca", "4h", 0, 0.1654, 0.5], ["P", "4i", 0.2784, 0, 0.7422], ["P", "4i", 0.4475, 0, 0.3366], ["P", "8j", 0.2315, 0.3476, 0.7401]], "relaxed_in": "r²SCAN", "starting_structure": "a calculated one from the Materials Project"}, "ground_state": {"method": "r²SCAN", "program": "our DFT code", "energy_above_hull_meV_per_atom": 0, "magnetic_order": "none"}, "notes_on_the_results": {"notes": ["VASP then ran HSE06 on three of the defect's structures and on the perfect cell, with the atoms held. Those are the states that were stable in r²SCAN or might become so, and the hybrid hasn't tested any other charge. The valence-band top is the perfect cell's highest level, moved by r²SCAN's step from its k-point to the true top, and the gap of 1.9 eV is HSE06's by our DFT code.", "As the Fermi level rises through the gap, the defect's charge goes from +1 to −1. (+1/−1) lies 0.11 eV above the valence-band top and 1.78 eV below the conduction-band bottom. It takes more than one electron at once, but there the charge 0 lies 0.03 eV higher, so near that a negative U isn't shown.", "Counting from the valence-band top, the study from r²SCAN's energies, in the same gap, has (+1/−1) at 0.17 eV.", "At a charge of −1, it has 4 P at 2.22 to 2.32 Å, where P had 4 P at 2.15 to 2.32 Å. At a charge of +1, it has 3 P at 2.17 Å, where P had 4 P at 2.15 to 2.32 Å (of which 1 P is now 3.07 Å away), and lies 0.3 Å off the site.", "The level (+1/−1) lies so near the valence-band top that the charge +1 may not be stable."]}, "run_times": {"this_property": ["Our DFT code, r²SCAN single point (13 atoms, 32 k-points): 10 s on 4 vCPUs (AMD EPYC).", "Our DFT code, HSE06 single point with band energies (13 atoms, 63 k-points, bands at 5 k-points): 3.4 min on 16 vCPUs (AMD EPYC).", "Our DFT code, r²SCAN single point with band energies (13 atoms, 63 k-points, bands at 4 k-points): 10 s on 4 vCPUs (AMD EPYC).", "Our DFT code, r²SCAN DFPT Γ-point phonons, permittivity and Born charges with their ground state (13 atoms, 84 k-points, further k-points of its own for the field's response): 61 s on 16 vCPUs (AMD EPYC).", "pydefect, finite-size charge corrections, 22 runs: 2 to 3 s each on 4 vCPUs, summing to 49 s.", "Its runs, timed or not, include those on the perfect crystal, and the semilocal search for the defect's structures."]}}